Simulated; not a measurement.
{"formula": "BaHgSe2", "space_group": "Pmc2_1", "property": "relaxed structure and ground state", "method": {"name": "vdW-DF3-opt2", "program": "VASP 6.6.1", "in_general": "The crystal is relaxed with density functional theory in VASP, a plane-wave PAW code, using vdW-DF3-opt2, a nonlocal van der Waals functional, with spin. DFT starts from a learned potential's guess (PET-MAD or PET-OMat) where that lies near the starting structure, and from the starting structure too where the guess goes far. A few collinear magnetic orders are tried wherever a moment survives, and the relaxation keeps the starting symmetry unless such an order lowers it. All this is at 0 K, for perfectly ordered crystals, without zero-point energy, spin–orbit coupling or a Hubbard U. VASP gives the energies, forces and stresses, and our own optimiser moves the atoms and the cell, with the stress corrected for the finite cutoff."}, "structure": {"cell": {"a": 4.377, "b": 14.889, "c": 7.591}, "sites": [["Ba", "2a", 0, 0.1014, 0], ["Ba", "2a", 0, 0.3917, 0.3207], ["Hg", "2b", 0.5, 0.1443, 0.5071], ["Hg", "2b", 0.5, 0.3515, 0.8415], ["Se", "2a", 0, 0.2291, 0.6264], ["Se", "2b", 0.5, 0.0156, 0.274], ["Se", "2b", 0.5, 0.2588, 0.1172], ["Se", "2b", 0.5, 0.4718, 0.6102]], "relaxed_in": "vdW-DF3-opt2", "starting_structure": "a measured one from the Crystallography Open Database", "before_relaxation": {"space_group": "Pmc2_1", "cell": {"a": 4.358, "b": 14.881, "c": 7.59}, "sites": [["Ba", "2a", 0, 0.1017, 0], ["Ba", "2a", 0, 0.3917, 0.322], ["Hg", "2b", 0.5, 0.1423, 0.5058], ["Hg", "2b", 0.5, 0.3504, 0.8371], ["Se", "2a", 0, 0.2247, 0.6183], ["Se", "2b", 0.5, 0.0166, 0.2766], ["Se", "2b", 0.5, 0.2608, 0.1106], ["Se", "2b", 0.5, 0.4703, 0.612]]}}, "values": {"volume_Å3_per_atom": 30.92, "density_g_per_cm3": 6.66, "formation_energy_eV_per_atom": -1.181, "band_gap_eV": 0.82, "least_direct_gap_eV": 0.87, "magnetic_order": "none"}, "measured": ["Measured at 153 K: a = 4.358 Å, b = 14.881 Å and c = 7.590 Å (Li et al., Journal of the American Chemical Society, 2016; COD 4125072). The relaxed volume is 0.5% larger. In the measured cell, the relaxed fractional coordinates put every atom within 0.09 Å of its measured place."], "notes_on_the_results": {"notes": ["Relaxed BaHgSe₂: space group Pmc2_1, 16 atoms in the primitive cell, 30.92 Å³ per atom, 6.66 g/cm³", "Neighbours: Ba1 has 7 Se (4 at 3.28, 2 at 3.33 and 1 at 3.41 Å). Ba2 has 7 Se at 3.32 to 3.39 Å. Hg1 has 5 Se (3 at 2.61 to 2.68 and 2 at 3.13 to 3.42 Å). Hg2 has 5 Se (2 at 2.51, 2 at 3.28 and 1 at 3.33 Å, the nearest two 168° apart). Se1 has 4 Hg (2 at 2.68 and 2 at 3.28 Å, the nearest two 109° apart) and 2 Ba at 3.35 and 3.41 Å. Se2, Se3 and Se4 have 2 Hg (1 at 2.51 to 2.61 and 1 at 3.13 to 3.42 Å) and 4 Ba at 3.28 to 3.39 Å. The shortest Hg–Hg distance is 4.00 Å.", "Formation energy: −1.181 eV per atom, from bcc Ba (space group Im-3m), bcc Hg (space group Im-3m; vdW-DF3-opt2 puts this form 17 meV per atom lower than α-Hg) and trigonal Se (space group P3_121).", "Magnetism: no moments survive from a start with parallel spins.", "Band gap (vdW-DF3-opt2): 0.82 eV, indirect, from a point near k = (0.05, 0, 0) to the zone-boundary point k = (0, 0.5, 0). At their nearest, the two edges' k-points lie 0.22 Å⁻¹ apart. The least direct gap is 0.87 eV, at the zone-boundary point k = (0, 0.5, 0). Here k is in the reciprocal axes of the conventional cell."]}, "run_times": {"this_calculation": ["VASP, vdW-DF3-opt2 single point, 2 runs (16 atoms): 1.8 min (12 k-points, spin-polarised, light settings) and 2.0 min (40 k-points) on 32 vCPUs (AMD EPYC).", "The learned potential PET-OMat, finite-difference Hessian to precondition DFT's relaxation (16 atoms): 11 s on 4 vCPUs (AMD EPYC).", "VASP, vdW-DF3-opt2 relaxation (16 atoms, 12 k-points, 4 steps): 3.3 min on 32 vCPUs (AMD EPYC).", "VASP, vdW-DF3-opt2 single point with band energies (16 atoms, 24 k-points, bands at 52 k-points): 5.0 min on 32 vCPUs (AMD EPYC).", "Together these used 6.5 vCPU-hours."]}}